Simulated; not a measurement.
{"formula": "C13H12O4", "space_group": "P2_1", "property": "relaxed structure and formation energy", "method": {"name": "r²SCAN+rVV10", "program": "dft", "known_error": "On molecular and organic crystals with hydrogen in our tests, none with a Hubbard U, it put 14 formation energies 0.1 eV per atom below their measured enthalpies, and made volumes 5% too small, on average. Its competing phases and elements may have used any of our builds. Put on one zero, their energies agreed within 0.13 meV per atom in nine of ten, but about one magnetic run in fifty ended in another state."}, "notes": ["The hull is built from a list of measured and predicted phases of these elements, in the same method. Most of those were relaxed by a learned potential and then loosely by DFT, which in a few left the potential's cell as it was.", "The formation energy leaves out zero-point energy, which matters with so much hydrogen.", "The cohesive energy is relative to free atoms, and not to free molecules.", "An organic compound can lie far above the hull and still keep, since its bonds change only over high barriers.", "The groups are judged by their atoms' distances, and leave out bonds to metals.", "A label such as C1 counts that element's sites, in the structure's order.", "The formation energy is relative to graphite, H₂ molecules and O₂ molecules.", "Our list of phases has no other structure of this formula, so none was compared.", "In a crystal of molecules, the gap in r²SCAN+rVV10 was typically 35 to 45% narrower than by G₀W₀ in our tests."], "values": {"formation_energy_eV_per_atom": -0.261, "energy_above_hull_meV_per_atom": 225, "cohesive_energy_eV_per_atom": 5.08, "band_gap_eV": 2.92, "gap_is_direct": false, "least_direct_gap_eV": 3.15, "density_g_per_cm3": 1.51, "volume_Å3_per_atom": 8.81, "magnetic_order": "none", "covalent_groups_of_non_metals_per_formula_unit": {"C13H12O4": 1}, "dimensions_of_bonding": 0, "is_polar": true, "nearest_neighbours_Å": {"H–O": 0.98, "C–H": 1.08, "C–O": 1.21, "C–C": 1.33}, "neighbours": {"C1 and C4": "1 H at 1.09 Å, 1 O at 1.42 to 1.45 Å and 2 C at 1.51 to 1.54 Å", "C2": "2 H at 1.09 Å (108° apart) and 2 C at 1.52 Å (C–C–C 103°)", "C3, C5, C9, C10, C12 and C13": "1 H at 1.08 to 1.09 Å and 2 C at 1.33 to 1.47 Å (C–C–C 108 to 121°)", "C6": "3 C (1 at 1.39, 1 at 1.40 and 1 at 1.51 Å)", "C7": "2 O at 1.40 and 1.47 Å and 2 C at 1.50 and 1.52 Å", "C8": "2 O at 1.21 and 1.35 Å and 1 C at 1.47 Å", "C11": "1 H at 1.08 Å and 2 C at 1.33 and 1.50 Å (C–C–C 110°)", "H1, H2, H3, H5, H6, H7, H8, H9, H10, H11 and H12": "1 C at 1.08 to 1.09 Å", "H4": "1 O at 0.98 Å, facing 1 O at 1.87 Å (O–H···O 158°)", "O1": "1 H at 0.98 Å and 1 C at 1.42 Å", "O2 and O4": "2 C at 1.35 to 1.47 Å (110 to 111° apart)", "O3": "1 C at 1.21 Å"}, "lowest_mixture_of_other_formulas": [{"formula": "H2O", "space_group": "R-3", "share_of_atoms": 0.414, "formation_energy_eV_per_atom": -1.067, "structure_is_from": "the Materials Project"}, {"formula": "C", "share_of_atoms": 0.414}, {"formula": "CH4", "space_group": "I-43m", "share_of_atoms": 0.172, "formation_energy_eV_per_atom": -0.258, "structure_is_from": "the Materials Project"}], "energy_above_that_mixture_meV_per_atom": 225}, "structure": {"cell": {"a": 9.63, "b": 4.61, "c": 11.672, "beta": 99.41}, "sites": [["C", "2a", 0.0516, -0.0201, 0.2902], ["C", "2a", 0.116, 0.1541, 0.3968], ["C", "2a", 0.163, 1, 0.0476], ["C", "2a", 0.1818, 0.8387, 0.2533], ["C", "2a", 0.2086, 0.1575, 0.9595], ["C", "2a", 0.2387, 0.0059, 0.1603], ["C", "2a", 0.2417, 0.9719, 0.4493], ["C", "2a", 0.2791, 0.8086, 0.6383], ["C", "2a", 0.331, 0.3231, 0.983], ["C", "2a", 0.3623, 0.1669, 0.1829], ["C", "2a", 0.3575, 0.1407, 0.5208], ["C", "2a", 0.3758, 0.0528, 0.6309], ["C", "2a", 0.4082, 0.3249, 0.0945], ["H", "2a", -0.0022, 0.1214, 0.2216], ["H", "2a", 0.0437, 0.1942, 0.4574], ["H", "2a", 0.0679, 0.8697, 0.0289], ["H", "2a", 0.1314, 0.3646, 0.6846], ["H", "2a", 0.1549, 0.3619, 0.3712], ["H", "2a", 0.1567, 0.6172, 0.223], ["H", "2a", 0.1496, 0.1491, 0.872], ["H", "2a", 0.3657, 0.4494, 0.9147], ["H", "2a", 0.4103, 0.3145, 0.4829], ["H", "2a", 0.423, 0.1663, 0.2697], ["H", "2a", 0.4478, 0.1357, 0.7043], ["H", "2a", 0.5054, 0.4474, 0.1118], ["O", "2a", 0.0422, 0.2625, 0.6825], ["O", "2a", 0.2028, 0.7604, 0.5322], ["O", "2a", 0.2652, 0.6593, 0.7212], ["O", "2a", 0.2859, 0.8199, 0.3582]], "relaxed_in": "r²SCAN+rVV10", "before_relaxation": {"source": "a measured one from the Crystallography Open Database", "space_group": "P2_1", "cell": {"a": 9.765, "b": 4.885, "c": 11.837, "beta": 99.31}, "sites": [["C", "2a", 0.0542, 0, 0.2909], ["C", "2a", 0.1145, 0.1605, 0.3971], ["C", "2a", 0.1661, 0.982, 0.0485], ["C", "2a", 0.184, 0.8662, 0.2552], ["C", "2a", 0.207, 0.122, 0.9574], ["C", "2a", 0.2361, 0.0148, 0.1585], ["C", "2a", 0.241, 0.9953, 0.4478], ["C", "2a", 0.2809, 0.8206, 0.6305], ["C", "2a", 0.318, 0.292, 0.9754], ["C", "2a", 0.3495, 0.1819, 0.1751], ["C", "2a", 0.3543, 0.1509, 0.5214], ["C", "2a", 0.3741, 0.0552, 0.6266], ["C", "2a", 0.391, 0.3248, 0.0843], ["H", "2a", 0.0107, 0.1396, 0.2267], ["H", "2a", 0.0507, 0.1652, 0.4612], ["H", "2a", 0.0878, 0.8513, 0.0314], ["H", "2a", 0.1187, 0.349, 0.6879], ["H", "2a", 0.15, 0.3333, 0.3816], ["H", "2a", 0.151, 0.6775, 0.2285], ["H", "2a", 0.1587, 0.1021, 0.8832], ["H", "2a", 0.3574, 0.3445, 0.9042], ["H", "2a", 0.3968, 0.3006, 0.4884], ["H", "2a", 0.4042, 0.2181, 0.2629], ["H", "2a", 0.4335, 0.1415, 0.6838], ["H", "2a", 0.4763, 0.4694, 0.1139], ["O", "2a", 0.0369, 0.288, 0.6845], ["O", "2a", 0.2047, 0.785, 0.5257], ["O", "2a", 0.2682, 0.6714, 0.7094], ["O", "2a", 0.288, 0.863, 0.3566]]}}, "measured": ["Measured at 298 K: a = 9.765 Å, b = 4.885 Å, c = 11.837 Å and β = 99.31° (Tuchinda et al., Journal of natural products, 2006; COD 1505805). The relaxed volume is 8.3% smaller. In the measured cell, the relaxed fractional coordinates put every atom but H within 0.25 Å of its measured place, and every H within 0.58 Å. A measured place of H is often rough, above all where it was found with X-rays, which hardly see H and put it too near the atom that it is bonded to."], "notes_on_the_results": {"notes": ["DFT reaches this structure both by itself and after a learned potential has taken the relaxation's first steps. No distortion of lower symmetry was looked for, except any that an order of spins or orbitals brings, so the crystal may be unstable against one.", "Its volume ends 8% smaller than in the measured structure from which it began. The calculation leaves out thermal and zero-point expansion.", "The strongest bonds, judged by their lengths, form separate C₁₃H₁₂O₄ groups, and the shortest contact between those is H–O at 1.87 Å. Between atoms other than H it is O–O at 2.80 Å.", "No moments survive from a start with parallel spins.", "The band gap is indirect, from the zone-boundary point k = (0.5, 0.5, 0) to Γ. The least direct gap lies at a point near k = (0, 0.43, 0.25). Here k is in the reciprocal axes of the conventional cell."]}, "run_times": {"relaxation_and_ground_state": ["The learned potential PET-MAD, first guess at the structure, which DFT may not use (58 atoms): 57 s on 4 vCPUs (AMD EPYC).", "r²SCAN+rVV10 single point, 2 runs (58 atoms, 18 k-points, spin-polarised): 10 to 23 s each on 16 vCPUs.", "r²SCAN+rVV10 relaxation, 4 runs (58 atoms): from 11 s (12 k-points, 3 steps) to 37 s (18 k-points, 14 steps) on 16 vCPUs (AMD EPYC), summing to 97 s.", "r²SCAN+rVV10 single point with band energies, 2 runs (58 atoms, 24 k-points): 22 s (bands at 36 k-points) and 36 s (bands at 73 k-points) on 16 vCPUs (AMD EPYC).", "Together these used 54 vCPU-minutes."]}}